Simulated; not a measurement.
{"title": "Selective deposition: binding and first reactions of Ru(dmpd)₂ [bis(2,4-dimethylpentadienyl)ruthenium] on a disordered RuO₂ layer on Ru(0001), with 3.8 OH per nm² (a model of ruthenium's native oxide)", "notation": "A star marks what is bound to the surface. dmpd is 2,4-dimethylpentadienyl.", "series": [{"series": "Selective deposition: Ru(dmpd)₂ [bis(2,4-dimethylpentadienyl)ruthenium] on each surface", "what_changes": "the surface"}, {"series": "Selective deposition: each precursor on a disordered RuO₂ layer on Ru(0001), with 3.8 OH per nm² (a model of ruthenium's native oxide)", "what_changes": "the precursor"}], "method": {"slab": "The slab has 3 atomic layers of the metal, of which the lowest is held at the bulk's places, under 16 formula units of RuO₂ that a learned potential cooled from 1400 K. r²SCAN+rVV10 chose the places of three split water molecules, and then relaxed shaken forms and the potential's annealed ones, until 60 further shakes gained under 0.02 eV. For this record DFT relaxed all but the 25 held atoms of the slab's 132 (Ru₉₁H₆O₃₅), in a periodic cell of 13.49 by 13.49 Å at 120° (1.57 nm²) that is 32.5 Å high.", "dft": "Plane-wave PAW DFT, with a cutoff of 540 eV (around which the plane waves fade out), the single k-point (0.25, 0.25), Gaussian smearing of 0.2 eV and a dipole correction. Each gas is one molecule in a box, at the same cutoff. Structures were converged on r²SCAN+rVV10's own forces, to 0.03 eV/Å unless a doubt says otherwise, by our optimiser, in which a learned potential only chooses the next point. Each energy is then a single point with a search for lower electronic states, magnetic ones included. The values in optB88-vdW, rev-vdW-DF2 and RPBE are such single points on r²SCAN+rVV10's structures, and not those methods' own minima or saddles. RPBE has no dispersion term, so can put a state that dispersion binds, as it does a large adsorbed molecule, far too high.", "search_for_poses": "Poses of the whole molecule were proposed by the learned potential PET-MAD-S 1.6.0, the learned potential PET-OMat-S 1.0.0 and another learned potential, from 320 starts and by brief heating. DFT relaxed 7 of the lowest. The bound state is the lowest that stayed whole, of those and of the reactions' own starts, and a lower one may exist.", "search_for_reactions": "The sorts of reaction were chosen by rule, from the molecule's groups and the face's sites. Each was searched with the potential PET-MAD (PET-MAD-S 1.6, learned from r²SCAN without spin), with D3(BJ) added, from many docked starts at a few sites of each kind and from the lowest poses, by climbing from half-made bonds and by driving them. DFT followed the likeliest paths of the likeliest sorts, going by their tops and by how firmly their products are held. A product is its own path's, and a lower one may lie at another site. A saddle has a negative curvature in DFT, and was followed down on both sides. No barrier was searched for between the gas, the bound state and a path's own start. A lower path, or another reaction altogether, may exist.", "warnings": "The optimiser's points go through the program's interface for dynamics, which can warn of a trajectory's energy whenever the search jumps to an unrelated structure. A real change of electronic state at a given structure shows against its single point, and is then listed as a doubt.", "states": "All of these are r²SCAN+rVV10's, unless a key names another method. An atom's number is its place in the cell, and a bonded neighbour is any atom within about 1.3 times the sum of the covalent radii, which at a saddle can be a mere contact. Energies count from the surface before the step, with any arriving gas far away. An imaginary wavenumber is from DFT's curvature along a direction that the optimiser's model gave, so its size is a lower limit. Atoms' moments are Hirshfeld's. Where a molecule has no bound empty level, its LUMO is a state of its box. A d band's centre is taken from 10 eV below the Fermi level to 5 eV above. The dipole is the whole cell's, and is positive where its positive end is on top. Lists of vibrations hold the other atoms still, and so can give a smaller imaginary one. Positions are those of the molecule and the atoms that hold it, with the vacuum along +z."}, "known_errors": ["This method's transition states missed our check against measurements: r²SCAN+rVV10 put 18 of 19, mostly of small molecules on silicon and metals, lower against the gas than experiments do, and was off by 0.38 eV on average (76% of their mean size, or 3.7 decades in a rate at 250 °C), and rev-vdW-DF2 by 0.30 eV (59%). A second check judged r²SCAN+rVV10's mean errors by pass marks that we fixed beforehand. Its measurements are mostly of small molecules, and its desorptions mostly of weakly bound ones, near 200 K. The 55 free-energy barriers to desorption from metals were 22% off, mostly too high, which passes, but is no better than guessing one value for all (rev-vdW-DF2 was 30% off, mostly too low, and misses). Without Au and Ag r²SCAN+rVV10's error is 32%, which would miss. The 31 on bare oxides and graphite were 18% off, which passes (rev-vdW-DF2 was 29% off, and misses). The 20 prefactors of desorption were 1.5 decades off, mostly too high, which only just passes, but is no better than guessing one value for all. The 16 free-energy barriers to a first reaction on metals were 26% off, mostly too low, which misses (rev-vdW-DF2 was 26% off, mostly too low, and misses). The 14 free-energy barriers to a layer's decomposition on metals were 51% off, mostly too high, which misses, and is no better than guessing one value for all (rev-vdW-DF2 was 50% off, and misses). The worst was four times too high, in a perfect layer that left its fragments no free site, and 3 more layers gave no value. The 10 chances that a precursor reacts at a collision were 4.2 decades off, too high in 8, which misses, and is no better than guessing one value for all (rev-vdW-DF2 was 4.0 decades off, too high in 8, and misses). About half of those references are our estimates from the dose that saturates a face, whereas the calculation is for its best site. The 12 chances that H₂ or CH₄ reacts at a collision with a metal were 1.6 decades off, too high in 12, which passes (rev-vdW-DF2 was 1.0 decades off, too high in 10, and passes). The 43 full layers' densities were 27% off, which misses. On metals the outcome was right for 42 of 43 molecules that react on heating, and 18 of 27 that leave whole, which misses. Another 5 of its slowest cases hadn't ended. No rate was checked for a precursor of Mo, Ru or Hf, on a native oxide, or for any precursor on a layer.", "In r²SCAN+rVV10, 39 bound states moved by 0.02 eV on average (1% of the binding), and by 0.2 eV at most. The tops of 34 fastest reactions moved by 0.11 eV (11% of the barrier): four were lower by 0.1 to 0.5 eV, and three were higher, the worst by 0.8 and 1.2 eV. Once a slower reaction's top fell by 0.5 eV, which made it the fastest. Both searches share their potentials and their rules for sites, so they can miss the same path.", "Outside the rates, energies are electronic ones, extrapolated to no smearing, with no zero-point, thermal or entropy terms and no spin–orbit coupling. They hold for this slab and coverage, and the slab's size wasn't varied for this case.", "The face is one ideal slab, without steps, defects or impurities other than any that its description names, and it carries one such molecule in each cell.", "These are calculated steps on ideal slabs, and no forecast of whether or where a film grows, even where the methods agree. A rule that we built on such steps called 22 of 50 published cases of selective deposition rightly (44%), where always saying “no selectivity” gets 25."], "binding": {"value": {"quantity": "adsorption energy, which is negative where it binds. With its sign turned it's the barrier to desorption, if none lies in the way of adsorption", "eV": {"r²SCAN+rVV10": -1.7, "optB88-vdW": -1.58, "rev-vdW-DF2": -1.21, "RPBE": 0.89}, "agreement": "The slab's 3 methods with dispersion agree on the sign, and span 0.49 eV, or 29% of r²SCAN+rVV10's value. RPBE, without dispersion, has the opposite sign to r²SCAN+rVV10."}, "relaxed_poses_above_the_lowest_in_r²SCAN+rVV10_eV": "0.00 (it reacted), 0.06 (it reacted), 0.15 (it reacted), 0.17, 0.18, 0.26, 0.42. These are the relaxations' own energies, before any search for a lower magnetic state.", "held_by": "1 bond between its C and the face's Ru", "shortest_distances_Å": {"its C to the face's Ru": 2.15}, "its_most_stretched_bond": "Ru–C, by 10%", "states": {"the surface alone": {"bonded_neighbours_Å": {"Ru88": "O120 1.92, O98 1.94, O119 2.02, O92 2.08, O127 2.12, Ru55 2.67, Ru56 2.75, Ru51 2.80"}, "bader_charges_e": {"Ru88": 1.38}, "moments_muB": {"cell": -3.83, "Ru88": -0.72}, "work_function_eV": 5.54, "d_band_centres_from_the_fermi_level_eV": {"Ru88": -1.61}, "cell's_moment_by_method_muB": {"r²SCAN+rVV10": 3.8, "rev-vdW-DF2": 0.0, "optB88-vdW": 0.0, "RPBE": 0.4}, "dipole_e_Å": -0.24}, "the free molecule": {"bonded_neighbours_Å": {"Ru133": "10 C at 2.17 to 2.22", "C140": "H150 1.08, H151 1.09, C138 1.43, Ru133 2.17", "H150": "C140 1.08"}, "bader_charges_e": {"Ru133": 0.81, "C140": -0.12, "H150": 0.01}, "homo_lumo_gap_eV": {"r²SCAN+rVV10": 3.61}}, "the bound molecule": {"bonded_neighbours_Å": {"Ru88": "O120 1.93, O98 1.93, O92 2.01, O119 2.13, O127 2.14, C140 2.15, Ru55 3.04, Ru56 3.14", "Ru133": "H150 1.88, 10 C at 2.17 to 2.38", "C140": "H151 1.09, H150 1.16, C138 1.47, Ru88 2.15, Ru133 2.38", "H150": "C140 1.16, Ru133 1.88"}, "bader_charges_e": {"Ru88": 1.5, "Ru133": 0.82, "C140": -0.21, "H150": 0.03, "sum over the atoms from the gas": 0.62}, "moments_muB": {"cell": -0.86, "Ru88": 0.0, "Ru133": 0.0, "C140": 0.0, "H150": 0.0}, "work_function_eV": 3.89, "dipole_e_Å": 1.21}}, "vibrations": {"method": "r²SCAN+rVV10, harmonic, with imaginary wavenumbers written as negative", "moving_atoms": "C14H22ORu", "zero_point_energy_less_the_reactants_eV": 0.02, "wavenumbers_per_cm": [3238, 3218, 3200, 3126, 3122, 3121, 3119, 3116, 3114, 3113, 3112, 3106, 3083, 3082, 3079, 3076, 3069, 3017, 3016, 3013, 3012, 2385, 1533, 1532, 1522, 1509, 1508, 1495, 1487, 1484, 1482, 1478, 1474, 1467, 1466, 1459, 1415, 1406, 1398, 1393, 1389, 1387, 1383, 1367, 1313, 1297, 1235, 1211, 1151, 1083, 1077, 1055, 1046, 1044, 1041, 1027, 1020, 1009, 1005, 999, 992, 966, 942, 936, 932, 923, 896, 880, 872, 865, 835, 830, 752, 670, 624, 620, 610, 599, 562, 544, 515, 487, 470, 448, 444, 441, 433, 418, 410, 387, 374, 344, 337, 331, 303, 268, 253, 238, 236, 220, 203, 196, 180, 169, 166, 154, 124, 102, 91, 74, 54, 44, 33, 23]}, "positions_Å": "Ru88 9.51 11.56 12.80; Ru133 8.37 10.88 16.69; C134 9.50 9.36 15.59; C135 10.39 9.96 16.50; C136 11.13 9.12 17.50; C137 10.55 11.38 16.58; C138 9.82 12.38 15.90; C139 10.07 13.81 16.29; C140 8.90 12.17 14.77; H141 9.29 8.30 15.71; H142 9.41 9.72 14.57; H143 11.26 9.63 18.46; H144 10.63 8.17 17.66; H145 12.12 8.90 17.10; H146 11.19 11.74 17.38; H147 9.14 14.38 16.29; H148 10.72 14.29 15.55; H149 10.56 13.89 17.26; H150 8.15 11.31 14.88; H151 8.29 13.06 14.61; C152 6.51 9.73 16.60; C153 7.21 9.36 17.78; C154 7.60 7.92 17.99; C155 7.71 10.34 18.69; C156 7.67 11.76 18.55; C157 8.53 12.58 19.47; C158 6.98 12.38 17.48; H159 6.42 8.95 15.84; H160 5.70 10.43 16.62; H161 7.68 7.39 17.04; H162 6.81 7.43 18.57; H163 8.54 7.82 18.55; H164 8.35 9.96 19.48; H165 8.87 13.49 18.97; H166 9.40 12.02 19.82; H167 7.95 12.88 20.34; H168 5.98 12.10 17.18; H169 7.20 13.43 17.31"}, "notes_on_the_binding": ["In optB88-vdW the atoms' moments differ much from r²SCAN+rVV10's in the surface alone and the bound molecule.", "In rev-vdW-DF2 the atoms' moments differ much from r²SCAN+rVV10's in the surface alone and the bound molecule.", "In RPBE the atoms' moments differ much from r²SCAN+rVV10's in the surface alone and the bound molecule."], "reactions": [{"sort": "exchange of its dmpd with the face's O–H", "equation": "O–H* + Ru(dmpd)₂ → O–Ru(dmpd)* + Hdmpd", "reacting_bonds": {"where_the_path's_search_began": "at an OH bonded to two Ru, with that group's own hydrogen", "bonds_to_form": ["H128–C158", "Ru133–O127"], "bonds_to_break": ["O127–H128"], "bonds_free_to_break_or_stay": ["Ru133–C152", "Ru133–C153", "Ru133–C155", "Ru133–C156", "Ru133–C158"]}, "outcome": "Two saddles were found on the path.", "doubts": ["Some of these results are doubtful; see the notes after them."], "values": [{"quantity": "barrier, from the bound molecule to the highest saddle", "eV": {"r²SCAN+rVV10": 1.0, "optB88-vdW": 0.85, "rev-vdW-DF2": 0.83, "RPBE": 0.91}, "agreement": "The slab's 3 methods with dispersion span 0.17 eV, or 17% of r²SCAN+rVV10's value."}, {"quantity": "energy of the highest saddle, from the reactants apart", "eV": {"r²SCAN+rVV10": -0.7, "optB88-vdW": -0.74, "rev-vdW-DF2": -0.38, "RPBE": 1.8}, "agreement": "The slab's 3 methods with dispersion agree on the sign, and span 0.36 eV, or 51% of r²SCAN+rVV10's value. RPBE, without dispersion, has the opposite sign to r²SCAN+rVV10."}, {"quantity": "reaction energy with all the products on the surface, from the reactants apart", "eV": {"r²SCAN+rVV10": -1.21, "optB88-vdW": -1.32, "rev-vdW-DF2": -0.86, "RPBE": 1.03}, "agreement": "The slab's 3 methods with dispersion agree on the sign, and span 0.46 eV, or 38% of r²SCAN+rVV10's value. RPBE, without dispersion, has the opposite sign to r²SCAN+rVV10."}, {"quantity": "reaction energy with the by-product in the gas, from the reactants apart"}, {"quantity": "desorption energy of the by-product, which includes the surface's relaxation afterwards, with no barrier searched for", "eV": {"r²SCAN+rVV10": 1.24, "optB88-vdW": 1.14, "rev-vdW-DF2": 1.0, "RPBE": -0.43}, "agreement": "The slab's 3 methods with dispersion agree on the sign, and span 0.24 eV, or 19% of r²SCAN+rVV10's value. RPBE, without dispersion, has the opposite sign to r²SCAN+rVV10."}], "notes": ["Where two minima follow each other on the path, the saddle between them wasn't located. They can differ in conformation or in bonding.", "In optB88-vdW the atoms' moments differ much from r²SCAN+rVV10's in the surface before the step, the path's start, saddle 1, intermediate 1, saddle 2, the path's end and the surface after the step.", "In rev-vdW-DF2 the atoms' moments differ much from r²SCAN+rVV10's in the surface before the step, the path's start, saddle 1, intermediate 1, saddle 2, the path's end and the surface after the step.", "In RPBE the atoms' moments differ much from r²SCAN+rVV10's in the surface before the step, the path's start, saddle 1, intermediate 1, saddle 2, the path's end and the surface after the step."], "states": [{"state": "the path's start", "is": "a minimum", "energy_eV": -1.21, "lengths_Å": {"H128–C158": 2.73, "Ru133–O127": 2.14, "O127–H128": 0.98, "Ru133–C152": 2.2, "Ru133–C153": 2.3, "Ru133–C155": 2.26, "Ru133–C156": 2.32, "Ru133–C158": 2.21}, "bonded_neighbours_Å": {"O127": "H128 0.98, Ru133 2.14, Ru82 2.14", "H128": "O127 0.98", "Ru133": "O127 2.14, 10 C at 2.20 to 2.32", "C152": "H160 1.08, H159 1.09, C153 1.40, Ru133 2.20", "C153": "C152 1.40, C155 1.43, C154 1.50, Ru133 2.30", "C155": "H164 1.09, C156 1.42, C153 1.43, Ru133 2.26", "C156": "C158 1.40, C155 1.42, C157 1.49, Ru133 2.32", "C158": "H168 1.08, H169 1.09, C156 1.40, Ru133 2.21"}, "bader_charges_e": {"O127": -1.08, "H128": 0.61, "Ru133": 1.0, "C152": -0.11, "C153": -0.04, "C155": -0.11, "C156": -0.02, "C158": -0.07, "sum over the atoms from the gas": 1.45}, "moments_muB": {"cell": -3.05, "O127": -0.01, "H128": 0.0, "Ru133": 0.0, "C152": 0.0, "C153": 0.0, "C155": 0.0, "C156": 0.0, "C158": 0.0}, "work_function_eV": 2.84, "dipole_e_Å": 2.12, "other_bonds_since_the_reactants": "Ru55–O92 and Ru88–O127 parted"}, {"state": "saddle 1", "is": "a saddle", "energy_eV": -0.98, "lengths_Å": {"H128–C158": 2.89, "Ru133–O127": 2.16, "O127–H128": 0.98, "Ru133–C152": 2.2, "Ru133–C153": 2.27, "Ru133–C155": 2.22, "Ru133–C156": 2.42, "Ru133–C158": 2.77}, "angles_deg": {"O127–H128–C158": 82, "Ru133–C158–H128": 55, "H128–O127–Ru133": 107, "C152–Ru133–O127": 84, "C153–Ru133–O127": 117, "C155–Ru133–O127": 126, "C156–Ru133–O127": 100, "C158–Ru133–O127": 71}, "imaginary_wavenumber_per_cm": 72, "bonded_neighbours_Å": {"O127": "H128 0.98, Ru82 2.13, Ru133 2.16", "H128": "O127 0.98", "Ru133": "O127 2.16, 9 C at 2.19 to 2.42", "C152": "H160 1.08, H159 1.09, C153 1.41, Ru133 2.20", "C153": "C152 1.41, C155 1.43, C154 1.50, Ru133 2.27", "C155": "H164 1.09, C153 1.43, C156 1.44, Ru133 2.22", "C156": "C158 1.37, C155 1.44, C157 1.50, Ru133 2.42", "C158": "H168 1.08, H169 1.08, C156 1.37"}, "bader_charges_e": {"O127": -1.09, "H128": 0.6, "Ru133": 0.98, "C152": -0.12, "C153": -0.05, "C155": -0.11, "C156": -0.05}, "moments_muB": {"cell": -3.33, "O127": -0.02, "H128": 0.0, "Ru133": -0.15, "C152": 0.0, "C153": 0.0, "C155": -0.02, "C156": 0.01, "C158": -0.1}, "work_function_eV": 3.19, "dipole_e_Å": 1.81, "other_bonds_since_the_reactants": "Ru55–O92 and Ru88–O127 parted"}, {"state": "intermediate 1", "is": "a minimum", "energy_eV": -1.37, "lengths_Å": {"H128–C158": 3.17, "Ru133–O127": 2.13, "O127–H128": 0.97, "Ru133–C152": 2.21, "Ru133–C153": 2.24, "Ru133–C155": 2.22, "Ru133–C156": 2.93, "Ru133–C158": 3.76}, "bonded_neighbours_Å": {"O127": "H128 0.97, Ru82 2.04, Ru133 2.13", "H128": "O127 0.97", "Ru133": "O127 2.13, 8 C at 2.20 to 2.26", "C152": "H160 1.08, H159 1.09, C153 1.41, Ru133 2.21", "C153": "C152 1.41, C155 1.43, C154 1.50, Ru133 2.24", "C155": "H164 1.09, C153 1.43, C156 1.46, Ru133 2.22", "C156": "C158 1.35, C155 1.46, C157 1.50", "C158": "H169 1.08, H168 1.08, C156 1.35"}, "bader_charges_e": {"O127": -1.09, "H128": 0.6, "Ru133": 0.96, "C152": -0.14, "C153": -0.06, "C155": -0.12, "C156": -0.01, "C158": -0.07}, "moments_muB": {"cell": -2.32, "O127": 0.01, "H128": 0.0, "Ru133": 0.63, "C152": -0.01, "C153": -0.01, "C155": 0.08, "C158": 0.13}, "work_function_eV": 4.02, "dipole_e_Å": 1.08, "other_bonds_since_the_reactants": "Ru55–O92 and Ru88–O127 parted"}, {"state": "intermediate 2", "is": "a minimum", "energy_eV": -1.22, "lengths_Å": {"H128–C158": 2.13, "Ru133–O127": 2.12, "O127–H128": 0.98, "Ru133–C152": 2.18, "Ru133–C153": 2.19, "Ru133–C155": 2.23, "Ru133–C156": 2.59, "Ru133–C158": 3.46}, "other_bonds_since_the_reactants": "Ru88–C158 formed, and Ru55–O92 and Ru88–O127 parted"}, {"state": "saddle 2", "is": "a saddle", "energy_eV": -0.7, "lengths_Å": {"H128–C158": 1.38, "Ru133–O127": 2.07, "O127–H128": 1.27, "Ru133–C152": 2.2, "Ru133–C153": 2.21, "Ru133–C155": 2.25, "Ru133–C156": 2.54, "Ru133–C158": 3.27}, "angles_deg": {"O127–H128–C158": 151, "Ru133–C158–H128": 52, "H128–O127–Ru133": 103, "C152–Ru133–O127": 86, "C153–Ru133–O127": 111, "C155–Ru133–O127": 102, "C156–Ru133–O127": 72, "C158–Ru133–O127": 52}, "imaginary_wavenumber_per_cm": 1423, "bonded_neighbours_Å": {"O127": "Ru82 1.93, Ru133 2.07", "H128": "C158 1.38", "Ru133": "O127 2.07, 8 C at 2.18 to 2.25", "C152": "H160 1.08, H159 1.09, C153 1.42, Ru133 2.20", "C153": "C152 1.42, C155 1.43, C154 1.50, Ru133 2.21", "C155": "H164 1.09, C156 1.40, C153 1.43, Ru133 2.25", "C156": "C155 1.40, C158 1.48, C157 1.50", "C158": "H168 1.09, H169 1.09, H128 1.38, C156 1.48, Ru88 2.49"}, "bader_charges_e": {"O127": -0.92, "H128": 0.37, "Ru133": 0.95, "C152": -0.13, "C153": -0.07, "C155": -0.09, "C158": -0.26}, "moments_muB": {"cell": -3.29, "O127": -0.17, "H128": 0.0, "Ru133": -0.07, "C152": -0.01, "C153": 0.0, "C155": 0.0, "C156": -0.01, "C158": -0.01}, "work_function_eV": 4.13, "dipole_e_Å": 0.99, "other_bonds_since_the_reactants": "Ru88–C158 formed, and Ru55–O92 and Ru88–O127 parted"}, {"state": "the path's end", "is": "a minimum", "energy_eV": -1.21, "lengths_Å": {"H128–C158": 1.1, "Ru133–O127": 2.03, "O127–H128": 2.11, "Ru133–C152": 2.2, "Ru133–C153": 2.21, "Ru133–C155": 2.25, "Ru133–C156": 2.58, "Ru133–C158": 3.36}, "bonded_neighbours_Å": {"O127": "Ru82 1.84, Ru133 2.03", "H128": "C158 1.10", "Ru133": "O127 2.03, 8 C at 2.18 to 2.25", "C152": "H160 1.08, H159 1.09, C153 1.41, Ru133 2.20", "C153": "C152 1.41, C155 1.44, C154 1.50, Ru133 2.21", "C155": "H164 1.09, C156 1.39, C153 1.44, Ru133 2.25", "C156": "C155 1.39, C158 1.49, C157 1.50", "C158": "H168 1.09, H169 1.09, H128 1.10, C156 1.49"}, "bader_charges_e": {"O127": -0.81, "H128": 0.04, "Ru133": 0.97, "C152": -0.13, "C153": -0.07, "C155": -0.09, "C156": -0.04, "C158": -0.01}, "moments_muB": {"cell": -4.16, "O127": -0.35, "H128": 0.0, "Ru133": -0.07, "C152": -0.01, "C153": 0.0, "C155": 0.0, "C156": -0.01, "C158": -0.01}, "work_function_eV": 3.98, "dipole_e_Å": 1.12, "other_bonds_since_the_reactants": "Ru55–O92 and Ru88–O127 parted"}, {"state": "the surface after the step", "is": "a minimum", "lengths_Å": {"Ru133–O127": 1.77}, "bonded_neighbours_Å": {"O127": "Ru133 1.77, Ru82 1.92", "Ru133": "O127 1.77, C134 2.08, C140 2.08, C135 2.17, C138 2.19, C137 2.25"}, "bader_charges_e": {"O127": -0.86, "Ru133": 0.99}, "moments_muB": {"cell": -3.39, "O127": 0.1, "Ru133": 0.42}, "work_function_eV": 4.68, "cell's_moment_by_method_muB": {"r²SCAN+rVV10": 3.4, "rev-vdW-DF2": 0.2, "RPBE": 0.9}, "dipole_e_Å": 0.51, "other_bonds_since_the_reactants": "Ru55–O92 and Ru88–O127 parted"}, {"state": "the leaving gas", "is": "a molecule of C₇H₁₂", "lengths_Å": {"H128–C158": 1.1}, "bonded_neighbours_Å": {"H128": "C158 1.10", "C152": "H160 1.08, H159 1.08, C153 1.34", "C153": "C152 1.34, C155 1.46, C154 1.50", "C155": "H164 1.09, C156 1.34, C153 1.46", "C156": "C155 1.34, C158 1.50, C157 1.50", "C158": "H168 1.09, H169 1.09, H128 1.10, C156 1.50"}, "bader_charges_e": {"H128": 0.0, "C152": -0.05, "C153": -0.01, "C155": -0.04, "C156": -0.01}, "homo_lumo_gap_eV": {"r²SCAN+rVV10": 4.32}}], "vibrations_at_its_top": {"method": "r²SCAN+rVV10, harmonic, with imaginary wavenumbers written as negative", "moving_atoms": "C14H23ORu", "zero_point_energy_less_the_reactants_eV": -0.11, "wavenumbers_per_cm": [3239, 3222, 3190, 3140, 3140, 3138, 3133, 3126, 3125, 3120, 3114, 3111, 3107, 3082, 3079, 3076, 3074, 3063, 3019, 3018, 3017, 3015, 1547, 1539, 1519, 1507, 1502, 1493, 1492, 1491, 1481, 1479, 1471, 1468, 1463, 1456, 1426, 1417, 1399, 1397, 1390, 1389, 1386, 1384, 1357, 1306, 1296, 1267, 1211, 1193, 1120, 1105, 1075, 1042, 1041, 1038, 1035, 1030, 1024, 1011, 1007, 996, 976, 951, 934, 922, 913, 900, 882, 873, 868, 843, 819, 745, 728, 638, 612, 608, 585, 559, 555, 548, 520, 467, 450, 446, 429, 418, 408, 395, 367, 351, 320, 307, 301, 285, 275, 269, 242, 239, 236, 226, 210, 198, 178, 171, 165, 146, 115, 98, 94, 82, 64, 46, 34, 31, -1425]}, "positions_Å": {"saddle 2": "Ru82 -0.57 10.52 12.92; Ru88 -3.98 11.52 12.26; O127 -1.60 11.20 14.40; H128 -2.77 11.66 14.19; Ru133 -1.71 10.59 16.38; C134 -0.23 8.99 16.23; C135 -0.74 8.98 17.55; C136 -1.35 7.71 18.08; C137 -0.81 10.15 18.35; C138 -0.44 11.48 17.98; C139 -0.80 12.59 18.93; C140 0.14 11.77 16.73; H141 -0.47 8.11 15.64; H142 0.71 9.45 15.96; H143 -1.90 7.18 17.30; H144 -0.54 7.05 18.39; H145 -2.00 7.87 18.94; H146 -1.35 10.05 19.29; H147 -0.88 13.54 18.41; H148 0.01 12.69 19.66; H149 -1.72 12.39 19.48; H150 0.92 11.18 16.29; H151 0.15 12.82 16.43; C152 -3.46 9.42 15.75; C153 -3.78 10.10 16.95; C154 -4.25 9.35 18.16; C155 -3.64 11.52 17.06; C156 -3.42 12.43 16.02; C157 -2.94 13.81 16.34; C158 -3.94 12.24 14.65; H159 -3.45 8.33 15.79; H160 -3.71 9.82 14.78; H161 -4.03 8.29 18.08; H162 -5.33 9.46 18.23; H163 -3.82 9.74 19.09; H164 -3.62 11.92 18.07; H165 -2.02 14.04 15.79; H166 -2.76 13.95 17.40; H167 -3.67 14.56 16.00; H168 -4.84 11.63 14.67; H169 -4.16 13.21 14.22", "the surface after the step": "Ru82 -0.50 10.47 12.82; O127 -1.49 11.44 14.14; Ru133 -2.84 11.55 15.28; C134 -2.89 9.95 16.59; C135 -4.26 10.33 16.37; C136 -5.22 9.33 15.84; C137 -4.70 11.68 16.53; C138 -3.87 12.81 16.74; C139 -4.42 14.18 16.48; C140 -2.47 12.65 17.00; H141 -2.62 8.99 16.16; H142 -2.36 10.18 17.51; H143 -4.73 8.65 15.13; H144 -5.58 8.70 16.66; H145 -6.08 9.78 15.35; H146 -5.70 11.89 16.16; H147 -3.67 14.81 16.01; H148 -4.70 14.65 17.43; H149 -5.30 14.15 15.83; H150 -2.10 12.03 17.81; H151 -1.86 13.54 16.82"}, "notes_on_the_results": {"doubts": ["The single point of the surface after the step has a force of 0.10 eV/Å, where the run that made its structure had 0.02."]}}, {"sort": "a reaction in which its Ru–C bond parts", "equation": "Ru(dmpd)₂ → RuC₁₄H₂₂*, with new covalent bonds", "reacting_bonds": {"where_the_path's_search_began": "as in a pose that reacted while it was relaxed", "bonds_to_form": ["C140–O124"], "bonds_to_break": ["Ru133–C140"], "pairs_that_the_search_drew_together": ["Ru133–O124"], "bonds_free_to_break_or_stay": ["O124–H125"]}, "outcome": "Two saddles were found on the path. The product has a lower form, which a learned potential found and DFT relaxed, and the way to it wasn't calculated. The reaction energy is that form's.", "doubts": ["Some of these results are doubtful; see the notes after them."], "values": [{"quantity": "barrier, from the bound molecule to the highest saddle", "eV": {"r²SCAN+rVV10": 1.48, "optB88-vdW": 1.26, "rev-vdW-DF2": 1.26, "RPBE": 0.73}, "agreement": "The slab's 3 methods with dispersion span 0.22 eV, or 15% of r²SCAN+rVV10's value."}, {"quantity": "energy of the highest saddle, from the reactants apart", "eV": {"r²SCAN+rVV10": -0.22, "optB88-vdW": -0.32, "rev-vdW-DF2": 0.05, "RPBE": 1.62}, "agreement": "The slab's 3 methods with dispersion disagree on the sign, and span 0.37 eV, or 168% of r²SCAN+rVV10's value. RPBE, without dispersion, has the opposite sign to r²SCAN+rVV10."}, {"quantity": "reaction energy with all the products on the surface, from the reactants apart", "eV": {"r²SCAN+rVV10": -1.48, "optB88-vdW": -1.41, "rev-vdW-DF2": -1.1, "RPBE": 0.7}, "agreement": "The slab's 3 methods with dispersion agree on the sign, and span 0.38 eV, or 26% of r²SCAN+rVV10's value. RPBE, without dispersion, has the opposite sign to r²SCAN+rVV10."}], "notes": ["Where two minima follow each other on the path, the saddle between them wasn't located. They can differ in conformation or in bonding.", "In optB88-vdW the atoms' moments differ much from r²SCAN+rVV10's in the surface before the step, the path's start, saddle 1, saddle 2, the path's end and the settled product.", "In rev-vdW-DF2 the atoms' moments differ much from r²SCAN+rVV10's in the surface before the step, the path's start, saddle 1, saddle 2, the path's end and the settled product.", "In RPBE the atoms' moments differ much from r²SCAN+rVV10's in the surface before the step, the path's start, saddle 1, saddle 2, the path's end and the settled product."], "states": [{"state": "saddle 2", "is": "a saddle", "energy_eV": -0.22, "lengths_Å": {"C140–O124": 2.02, "Ru133–C140": 2.96, "Ru133–O124": 2.3, "O124–H125": 0.99}, "angles_deg": {"Ru133–C140–O124": 51, "H125–O124–C140": 90}, "imaginary_wavenumber_per_cm": 450, "bonded_neighbours_Å": {"O124": "H125 0.99, Ru100 2.13, Ru133 2.30", "H125": "O124 0.99", "Ru133": "9 C at 2.18 to 2.46, O124 2.30", "C140": "H150 1.08, H151 1.08, C138 1.42"}, "bader_charges_e": {"O124": -1.04, "H125": 0.62, "Ru133": 0.9, "C140": 0.08, "sum over the atoms from the gas": 0.96}, "moments_muB": {"cell": -2.18, "O124": 0.01, "H125": 0.0, "Ru133": 0.2, "C140": 0.21}, "work_function_eV": 3.35, "dipole_e_Å": 1.67}, {"state": "the settled product", "bonded_neighbours_Å": {"O124": "C140 1.42, Ru100 2.14, Ru133 2.29", "H125": "O108 1.00", "Ru133": "9 C at 2.18 to 2.28, O124 2.29", "C140": "H150 1.09, H151 1.09, O124 1.42, C138 1.51"}, "bader_charges_e": {"O124": -1.09, "H125": 0.63, "Ru133": 0.9, "C140": 0.56}, "moments_muB": {"cell": -1.99, "O124": -0.01, "H125": 0.0, "Ru133": 0.0, "C140": 0.0}, "work_function_eV": 3.52, "dipole_e_Å": 1.52}], "notes_on_the_results": {"doubts": ["The single point of saddle 2 has a force of 0.13 eV/Å, where the run that made its structure had 0.03."]}}, {"sort": "scission of one of its C–H bonds", "equation": "Ru(dmpd)₂ → C₁₄H₂₁Ru* + H*, by C–H scission", "reacting_bonds": {"where_the_path's_search_began": "at a C bonded to one C and three H, with the molecule's H brought to an OH bonded to one Ru, and its C to a Ru atom bonded to four O and one Ru", "bonds_to_form": ["H143–O124"], "bonds_to_break": ["C136–H143"], "pairs_that_the_search_drew_together": ["C136–Ru79"]}, "outcome": "One saddle was found on the path.", "values": [{"quantity": "barrier, from the bound molecule to the highest saddle", "eV": {"r²SCAN+rVV10": 1.49, "optB88-vdW": 1.3, "rev-vdW-DF2": 1.23, "RPBE": 0.46}, "agreement": "The slab's 3 methods with dispersion span 0.26 eV, or 17% of r²SCAN+rVV10's value."}, {"quantity": "energy of the highest saddle, from the reactants apart", "eV": {"r²SCAN+rVV10": -0.21, "optB88-vdW": -0.28, "rev-vdW-DF2": 0.02, "RPBE": 1.35}, "agreement": "The slab's 3 methods with dispersion lie on both sides of zero, and span 0.30 eV, or 143% of r²SCAN+rVV10's value. RPBE, without dispersion, has the opposite sign to r²SCAN+rVV10."}, {"quantity": "reaction energy with all the products on the surface, from the reactants apart", "eV": {"r²SCAN+rVV10": -1.61, "optB88-vdW": -1.58, "rev-vdW-DF2": -1.23, "RPBE": 0.56}, "agreement": "The slab's 3 methods with dispersion agree on the sign, and span 0.38 eV, or 24% of r²SCAN+rVV10's value. RPBE, without dispersion, has the opposite sign to r²SCAN+rVV10."}], "notes": ["In optB88-vdW the atoms' moments differ much from r²SCAN+rVV10's in the surface before the step, the path's start, the saddle and the path's end.", "In rev-vdW-DF2 the atoms' moments differ much from r²SCAN+rVV10's in the surface before the step, the path's start, the saddle and the path's end.", "In RPBE the atoms' moments differ much from r²SCAN+rVV10's in the surface before the step, the path's start, the saddle and the path's end."], "states": [{"state": "the saddle", "is": "a saddle", "energy_eV": -0.21, "lengths_Å": {"C136–H143": 1.4, "C136–Ru79": 3.87}, "angles_deg": {"C136–H143–O124": 174}, "imaginary_wavenumber_per_cm": 1360, "bonded_neighbours_Å": {"Ru79": "O107 1.81, O105 1.89, O120 2.01, O86 2.01, Ru62 2.59, Ru57 2.64, Ru63 3.05", "O124": "H125 0.98, H143 1.20, Ru100 2.04", "C136": "H145 1.09, H144 1.09, H143 1.40, C135 1.44", "H143": "O124 1.20, C136 1.40"}, "bader_charges_e": {"Ru79": 1.31, "O124": -1.08, "C136": -0.15, "H143": 0.45, "sum over the atoms from the gas": 0.76}, "moments_muB": {"cell": -2.71, "Ru79": 0.24, "O124": 0.05, "C136": 0.17}, "work_function_eV": 4.37, "dipole_e_Å": 0.78}, {"state": "the path's end", "is": "a minimum", "energy_eV": -1.61, "lengths_Å": {"H143–O124": 1.01, "C136–H143": 3.77, "C136–Ru79": 3.96}, "bonded_neighbours_Å": {"Ru79": "O107 1.86, O105 1.89, O120 2.00, O86 2.01, Ru62 2.56, Ru57 2.65, Ru63 3.03", "O124": "H125 0.99, H143 1.01, Ru100 2.11", "C136": "H144 1.08, H145 1.08, C135 1.42, Ru133 2.28", "H143": "O124 1.01"}, "bader_charges_e": {"Ru79": 1.3, "O124": -1.19, "C136": -0.11, "H143": 0.64, "sum over the atoms from the gas": 1.55}, "moments_muB": {"cell": -1.77, "Ru79": 0.61, "O124": 0.0, "C136": 0.0, "H143": 0.0}, "work_function_eV": 3.48, "dipole_e_Å": 1.56, "other_bonds_since_the_reactants": "Ru133–C136 formed"}]}, {"sort": "scission of its Ru–dmpd bond", "equation": "Ru(dmpd)₂ → Ru(dmpd)* + dmpd*", "reacting_bonds": {"where_the_path's_search_began": "with the molecule's Ru brought to an O atom bonded to two Ru, and its C to a Ru atom bonded to four O and one Ru", "bonds_to_break": ["Ru133–C134", "Ru133–C135", "Ru133–C137", "Ru133–C138", "Ru133–C140"], "pairs_that_the_search_drew_together": ["Ru133–O116", "C134–Ru85"]}, "outcome": "Two saddles were found on the path.", "doubts": ["Some of these results are doubtful; see the notes after them."], "values": [{"quantity": "barrier, from the bound molecule to the highest saddle", "eV": {"r²SCAN+rVV10": 1.8, "optB88-vdW": 1.63, "rev-vdW-DF2": 1.79, "RPBE": 1.65}, "agreement": "The slab's 3 methods with dispersion span 0.17 eV, or 9% of r²SCAN+rVV10's value."}, {"quantity": "energy of the highest saddle, from the reactants apart", "eV": {"r²SCAN+rVV10": 0.09, "optB88-vdW": 0.05, "rev-vdW-DF2": 0.58, "RPBE": 2.54}, "agreement": "The slab's 3 methods with dispersion agree on the sign, and span 0.53 eV, about a value near zero. RPBE, without dispersion, has the same sign as r²SCAN+rVV10."}, {"quantity": "reaction energy with all the products on the surface, from the reactants apart", "eV": {"r²SCAN+rVV10": -2.13, "optB88-vdW": -2.01, "rev-vdW-DF2": -1.46, "RPBE": 0.94}, "agreement": "The slab's 3 methods with dispersion agree on the sign, and span 0.67 eV, or 31% of r²SCAN+rVV10's value. RPBE, without dispersion, has the opposite sign to r²SCAN+rVV10."}], "notes": ["Where two minima follow each other on the path, the saddle between them wasn't located. They can differ in conformation or in bonding.", "In optB88-vdW the atoms' moments differ much from r²SCAN+rVV10's in the surface before the step, the path's start, saddle 1, saddle 2 and the path's end.", "In rev-vdW-DF2 the atoms' moments differ much from r²SCAN+rVV10's in the surface before the step, the path's start, saddle 1, saddle 2 and the path's end.", "In RPBE the atoms' moments differ much from r²SCAN+rVV10's in the surface before the step, the path's start, saddle 1, saddle 2 and the path's end."], "states": [{"state": "saddle 1", "is": "a saddle", "energy_eV": 0.09, "lengths_Å": {"Ru133–C134": 2.16, "Ru133–C135": 2.6, "Ru133–C137": 3.35, "Ru133–C138": 3.82, "Ru133–C140": 3.59, "Ru133–O116": 2.86, "C134–Ru85": 3.11}, "imaginary_wavenumber_per_cm": 40, "bonded_neighbours_Å": {"Ru85": "O99 1.95, O102 1.96, O92 2.02, O84 2.09, Ru54 2.58", "O116": "Ru100 1.95, Ru103 1.97", "Ru133": "C152 2.08, C153 2.13, C155 2.14, C158 2.15, C156 2.15, C134 2.16", "C134": "H141 1.09, H142 1.09, C135 1.40, Ru133 2.16", "C135": "C134 1.40, C137 1.44, C136 1.50", "C137": "H146 1.09, C138 1.37, C135 1.44", "C138": "C137 1.37, C140 1.45, C139 1.50", "C140": "H150 1.09, H151 1.09, C138 1.45, Ru88 2.15"}, "bader_charges_e": {"Ru85": 1.12, "O116": -0.89, "Ru133": 0.79, "C134": -0.2, "C135": -0.04, "C137": -0.02, "C138": 0.02, "C140": -0.16, "sum over the atoms from the gas": 0.72}, "moments_muB": {"cell": -0.87, "Ru85": 0.86, "O116": -0.15, "Ru133": 0.0, "C134": 0.0, "C135": 0.0, "C137": 0.0, "C138": 0.0, "C140": 0.0}, "work_function_eV": 3.95, "dipole_e_Å": 1.16, "other_bonds_since_the_reactants": "Ru88–C140 formed"}, {"state": "the path's end", "is": "a minimum", "energy_eV": -2.13, "lengths_Å": {"Ru133–C134": 4.47, "Ru133–C135": 5.34, "Ru133–C137": 6.57, "Ru133–C138": 6.33, "Ru133–C140": 7.08, "Ru133–O116": 2.12, "C134–Ru85": 2.56}, "bonded_neighbours_Å": {"Ru85": "O102 1.95, O99 1.96, O92 2.00, O84 2.13, Ru54 2.82", "O116": "Ru103 1.99, Ru100 2.02, Ru133 2.12", "Ru133": "O124 2.05, O108 2.10, O116 2.12, C158 2.11, C152 2.13, C153 2.16, C156 2.17, C155 2.20", "C134": "H142 1.08, H141 1.08, C135 1.38", "C135": "C134 1.38, C137 1.43, C136 1.50", "C137": "H146 1.09, C138 1.37, C135 1.43", "C138": "C137 1.37, C140 1.45, C139 1.50", "C140": "H150 1.09, H151 1.09, C138 1.45, Ru88 2.16"}, "bader_charges_e": {"Ru85": 1.21, "O116": -0.95, "Ru133": 1.24, "C134": -0.14, "C135": 0.01, "C137": 0.0, "C138": 0.02, "C140": -0.16}, "moments_muB": {"cell": -1.87, "Ru85": -1.02, "Ru133": -0.6, "C134": 0.01, "C135": -0.01, "C137": 0.0, "C138": -0.01, "C140": 0.0}, "work_function_eV": 4.14, "dipole_e_Å": 0.99, "other_bonds_since_the_reactants": "Ru88–C140, O108–Ru133 and O124–Ru133 formed, and Ru60–O92 parted"}], "notes_on_the_results": {"doubts": ["Another proposed path, which might be lower, came to nothing in DFT. Its search ran out of time.", "At saddle 1 none of the step's own bonds is clearly forming or breaking: each is either well beyond a bond's length or little changed by the unstable mode, in which Ru133 moves most. So it's either a very loose saddle or that of another motion on the way, such as a group's turning. Values that rest on it are this path's, and a better path may lie lower."]}}], "rates": {"about": "Rates are by transition-state theory, from each named method's energies on r²SCAN+rVV10's structures, with a value for each temperature. The spread is the range of the methods' logarithms. rev-vdW-DF2 and optB88-vdW are close kin, so their agreement shows little. Gases are ideal, with their translation, rigid rotation, symmetry number and spin. Calculated vibrations are r²SCAN+rVV10's harmonic ones, of the whole molecule and of the surface's light atoms that it engages. A small imaginary one counts as real, and any under 50 cm⁻¹ is raised to that. Estimated vibrations come from a rule of ours, which turns a gas's rigid motions into soft vibrations and is fitted to calculated ones, so their prefactors are only typical ones. On 919 calculated states, most of them outside that fit, it misses the free energy's thermal part by 12% on average (about 13-fold in a rate at 280 °C), and by far more with bulky ligands, so it's shifted to match a like calculated state where there is one. Every site is taken to cover 0.2 nm², to match the calculated one, to ignore its neighbours and to trap each molecule that strikes it while it's empty. Desorption follows from that by detailed balance. “At once” marks a constant over kT/h, about 10¹³ s⁻¹, where this theory fails and no spread is given. A reaction's rate is how fast an unreacted site is converted for good, if that were its only reaction. A product can fall back until its by-product leaves, or until a further step uses it up, which is assumed to take a second. Only the time that a site spends unreacted is counted, so a rate can exceed that step's. The rate includes the wait for a molecule, so it can't exceed the collisions, and methods that all reach that limit may still differ on the barrier. Tunnelling, other conformers and a weakly bound molecule's free gliding are left out, so the spread isn't the whole error. These are single steps on an ideal face, and not rates of growth.", "celsius": [150, 250, 350, 450], "gas_pressure_Pa": 10, "log10_collisions_with_a_site_per_second": [4.2, 4.1, 4.1, 4.1], "the_whole_molecule": {"vibrations": "calculated", "entropy_of_adsorption_J_per_mol_K_at_250_C_and_1_bar": -201, "desorption": {"log10_prefactor_per_second_at_250_C": 18.4, "arrhenius_activation_energy_eV_at_250_C": {"r²SCAN+rVV10": 1.61, "rev-vdW-DF2": 1.11, "optB88-vdW": 1.49}, "log10_rate_constant_per_second": {"r²SCAN+rVV10": [-0.7, 2.9, 5.4, 7.2], "rev-vdW-DF2": [5.2, 7.7, 9.4, 10.6], "optB88-vdW": [0.7, 4.1, 6.4, 8.0], "spread": [5.9, 4.8, 4.0, 3.4]}}, "log10_share_of_sites_taken_if_it_did_not_react": {"r²SCAN+rVV10": [0.0, 0.0, -1.3, -3.1], "rev-vdW-DF2": [-1.0, -3.6, -5.3, -6.6], "optB88-vdW": [0.0, -0.3, -2.3, -4.0], "spread": [1.0, 3.6, 4.0, 3.5]}}, "reactions": [{"equation": "O–H* + Ru(dmpd)₂ → O–Ru(dmpd)* + Hdmpd", "vibrations": "calculated", "over_its_transition_state_from_the_bound_molecule": {"log10_prefactor_per_second_at_250_C": 13.2, "arrhenius_activation_energy_eV_at_250_C": {"r²SCAN+rVV10": 0.9, "rev-vdW-DF2": 0.73, "optB88-vdW": 0.75}, "log10_rate_constant_per_second": {"r²SCAN+rVV10": [2.5, 4.6, 6.0, 7.0], "rev-vdW-DF2": [4.6, 6.2, 7.3, 8.2], "optB88-vdW": [4.4, 6.1, 7.2, 8.1], "spread": [2.1, 1.6, 1.3]}}, "log10_reverse_rate_constant_per_second": {"r²SCAN+rVV10": [7.7, 8.6, 9.2, 9.6], "rev-vdW-DF2": [7.9, 8.8, 9.3, 9.7], "optB88-vdW": [6.7, 7.8, 8.5, 9.0], "spread": [1.0, 0.8, 0.7]}, "desorption_of_its_by_product": {"log10_prefactor_per_second_at_250_C": 19.6, "arrhenius_activation_energy_eV_at_250_C": {"r²SCAN+rVV10": 1.13, "rev-vdW-DF2": 0.89, "optB88-vdW": 1.04}, "log10_rate_constant_per_second": {"r²SCAN+rVV10": [6.2, 8.8, 10.5, 11.7], "rev-vdW-DF2": [9.0, 11.0, 12.4, "at once"], "optB88-vdW": [7.3, 9.6, 11.2, 12.4], "spread": [2.8, 2.2, 1.9, null]}}, "log10_chance_that_a_colliding_molecule_reacts_before_it_leaves": {"r²SCAN+rVV10": [0.0, 0.0, -0.1], "rev-vdW-DF2": [-0.7, -1.5, -2.1, -2.5], "optB88-vdW": [0.0, 0.0, -0.1, -0.3]}, "log10_rate_per_site_per_second_if_it_were_the_only_reaction": {"r²SCAN+rVV10": [1.0, 3.9, 4.0, 3.7], "rev-vdW-DF2": [3.4, 2.6, 2.0, 1.6], "optB88-vdW": [3.9, 4.1, 4.0, 3.8], "spread": [2.9, 1.5, 2.0, 2.2]}}, {"equation": "Ru(dmpd)₂ → RuC₁₄H₂₂*, with new covalent bonds", "note": "By r²SCAN+rVV10 at 250 °C its product mostly falls back, so its rate rests on the assumed further step, and would be higher if that is quicker.", "vibrations": "calculated and estimated", "over_its_transition_state_from_the_bound_molecule": {"log10_prefactor_per_second_at_250_C": 13.2, "log10_rate_constant_per_second": {"r²SCAN+rVV10": [-3.9, -0.6, 1.6, 3.2], "rev-vdW-DF2": [1.6, 3.4, 4.8], "optB88-vdW": [1.5, 3.4, 4.8]}}, "log10_rate_per_site_per_second_if_it_were_the_only_reaction": {"r²SCAN+rVV10": [-3.9, -1.3, -2.3, -3.9], "rev-vdW-DF2": [-2.3, -3.6, -5.3, -6.6], "optB88-vdW": [-1.4, -0.9, -2.8, -4.4], "spread": [2.5, 2.7, 2.7]}}, {"equation": "Ru(dmpd)₂ → C₁₄H₂₁Ru* + H*, by C–H scission", "note": "By r²SCAN+rVV10 at 350 °C its product mostly falls back, so its rate rests on the assumed further step, and would be higher if that is quicker.", "vibrations": "calculated and estimated", "over_its_transition_state_from_the_bound_molecule": {"log10_prefactor_per_second_at_250_C": 13.2, "log10_rate_constant_per_second": {"r²SCAN+rVV10": [-0.1, 2.0, 3.6], "rev-vdW-DF2": [-0.2, 2.3, 4.1, 5.4], "optB88-vdW": [-1.1, 1.7, 3.5, 4.9]}}, "log10_rate_per_site_per_second_if_it_were_the_only_reaction": {"rev-vdW-DF2": [-1.3, -2.3, -4.2, -5.6], "optB88-vdW": [-1.1, 0.6, -1.5, -3.2]}}, {"equation": "Ru(dmpd)₂ → Ru(dmpd)* + dmpd*", "vibrations": "calculated and estimated", "over_its_transition_state_from_the_bound_molecule": {"log10_prefactor_per_second_at_250_C": 13.2, "log10_rate_constant_per_second": {"r²SCAN+rVV10": [-7.6, -3.6, -0.9, 1.0], "rev-vdW-DF2": [-7.5, -3.5, -0.8, 1.1], "optB88-vdW": [-5.6, -2.0, 2.2]}}, "log10_rate_per_site_per_second_if_it_were_the_only_reaction": {"r²SCAN+rVV10": [-7.6, -3.7, -2.3, -2.1], "rev-vdW-DF2": [-8.5, -7.1, -6.2, -5.5], "optB88-vdW": [-5.6, -2.3, -1.9, -1.8], "spread": [2.9, 4.8, 4.3, 3.7]}}]}, "notes_on_the_results": {"doubts": ["This is one patch of 1.6 nm², whose sites differ from each other and from other patches', and it has many forms of much the same energy. Its thickness and oxygen content were set, and not calculated. In r²SCAN+rVV10 some of its Ru have weak moments, which weren't checked against a measurement."]}, "run_times": ["placing of the adsorbate's starts, by geometry alone: 9 s on 4 vCPUs (Intel Xeon).", "relaxations with a learned potential, and not DFT, 2 runs (169 atoms): 2 to 61 s each on one shared H100.", "anneals by molecular dynamics, and relaxations with a learned potential, and not DFT, 5 runs (150 to 169 atoms): 21 to 50 s each on one shared H100.", "search for poses with the learned potential PET-MAD-S 1.6.0 and D3 (169 atoms): 2,258 s on 16 vCPUs (AMD EPYC).", "search for poses with the learned potential PET-OMat-S 1.0.0 and D3 (169 atoms): 1,217 s on 16 vCPUs (AMD EPYC).", "a run of the DFT code that needed more memory, 70 runs (132 to 169 atoms): 941 to 8,517 s each on 16 vCPUs (AMD EPYC, Intel Xeon).", "r²SCAN+rVV10 relaxation, with the learned potential PET-MAD choosing the steps, 10 runs (132 to 169 atoms): 566 to 4,411 s each on 32 vCPUs (AMD EPYC, Intel Xeon).", "r²SCAN+rVV10 single point, with a search for lower electronic states, 33 runs (132 to 169 atoms): 1,076 to 5,144 s each on 16 vCPUs (AMD EPYC, Intel Xeon).", "r²SCAN+rVV10 relaxation of a molecule in the DFT code, with the learned potential PET-MAD choosing the steps (37 atoms): 74 s on 16 vCPUs (AMD EPYC).", "r²SCAN+rVV10 single point of a molecule in the DFT code, with a search for lower electronic states (37 atoms): 79 s on 16 vCPUs (AMD EPYC).", "r²SCAN+rVV10 relaxation, with the learned potential PET-MAD choosing the steps, 7 runs (132 to 169 atoms): 68 to 126 s each on one H100.", "search for the step's paths with the learned potential PET-MAD and D3(BJ), 3 runs (169 atoms): 4,319 to 10,571 s each on 32 vCPUs (AMD EPYC).", "r²SCAN+rVV10 search for saddles and their ends in the DFT code, with the learned potential PET-MAD choosing the steps, 12 runs (169 atoms): 6,938 to 55,300 s each on 32 vCPUs (AMD EPYC, Intel Xeon).", "rev-vdW-DF2 single point of a molecule in the DFT code, with a search for lower electronic states (37 atoms): 30 s on 16 vCPUs (AMD EPYC).", "optB88-vdW single point of a molecule in the DFT code, with a search for lower electronic states (37 atoms): 22 s on 16 vCPUs (AMD EPYC).", "RPBE single point of a molecule in the DFT code, with a search for lower electronic states (37 atoms): 40 s on 16 vCPUs (Intel Xeon).", "rev-vdW-DF2 single point, with a search for lower electronic states, 2 runs (132 to 169 atoms): 496 to 700 s each on 16 vCPUs (AMD EPYC).", "optB88-vdW single point, with a search for lower electronic states, 2 runs (132 to 169 atoms): 1,033 to 1,329 s each on 16 vCPUs (AMD EPYC, Intel Xeon).", "RPBE single point, with a search for lower electronic states, 2 runs (132 to 169 atoms): 1,178 to 1,320 s each on 16 vCPUs (AMD EPYC, Intel Xeon).", "rev-vdW-DF2 single points on 4 structures in the DFT code, with a search for lower electronic states, 2 runs (169 atoms): 4,685 to 9,086 s each on 16 vCPUs (Intel Xeon).", "optB88-vdW single points on 4 structures in the DFT code, with a search for lower electronic states, 2 runs (169 atoms): 7,496 to 9,977 s each on 16 vCPUs (Intel Xeon).", "RPBE single points on 4 structures in the DFT code, with a search for lower electronic states, 2 runs (169 atoms): 3,046 to 4,228 s each on 16 vCPUs (AMD EPYC, Intel Xeon).", "r²SCAN+rVV10 relaxation of a molecule in the DFT code, with the learned potential PET-MAD choosing the steps (19 atoms): 61 s on 8 vCPUs (AMD EPYC).", "r²SCAN+rVV10 single point of a molecule in the DFT code, with a search for lower electronic states (19 atoms): 88 s on 8 vCPUs (AMD EPYC).", "rev-vdW-DF2 single point of a molecule in the DFT code, with a search for lower electronic states (19 atoms): 38 s on 8 vCPUs (AMD EPYC).", "optB88-vdW single point of a molecule in the DFT code, with a search for lower electronic states (19 atoms): 39 s on 8 vCPUs (AMD EPYC).", "RPBE single point of a molecule in the DFT code, with a search for lower electronic states (19 atoms): 23 s on 8 vCPUs (AMD EPYC).", "rev-vdW-DF2 single points on 6 structures in the DFT code, with a search for lower electronic states (169 atoms): 6,230 s on 16 vCPUs (Intel Xeon).", "optB88-vdW single points on 6 structures in the DFT code, with a search for lower electronic states (169 atoms): 6,929 s on 16 vCPUs (AMD EPYC).", "RPBE single points on 6 structures in the DFT code, with a search for lower electronic states (169 atoms): 15,641 s on 16 vCPUs (Intel Xeon).", "rev-vdW-DF2 single points on 3 structures in the DFT code, with a search for lower electronic states (169 atoms): 8,562 s on 16 vCPUs (Intel Xeon).", "optB88-vdW single points on 3 structures in the DFT code, with a search for lower electronic states (169 atoms): 3,986 s on 16 vCPUs (AMD EPYC).", "RPBE single points on 3 structures in the DFT code, with a search for lower electronic states (169 atoms): 2,529 s on 16 vCPUs (AMD EPYC).", "r²SCAN+rVV10 force constants by finite differences in the DFT code, 48 runs (132 to 169 atoms): 1,106 to 6,439 s each on 32 vCPUs (AMD EPYC, Intel Xeon).", "r²SCAN+rVV10 force constants by finite differences in the DFT code (37 atoms): 1,570 s on 16 vCPUs (AMD EPYC).", "r²SCAN+rVV10 force constants by finite differences in the DFT code (19 atoms): 750 s on 8 vCPUs (Intel Xeon)."]}